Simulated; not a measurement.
{"step": "H2* + Cl* → HCl* + H*", "covered_by": "Cl*, 4 in the cell, or 4.0 a nm²", "face": "Rh(111)", "about": "Part of a network of reactions for the thermal atomic layer deposition of Rh on itself. The slab was cut from the crystal at rev-vdW-DF2's lattice (a = 3.811 Å), and is 6.6 Å thick, with its lowest 50% of atoms held. In rev-vdW-DF2's tests of this slab with Cl, CO and an adatom, a finer k-mesh than the energies' moved an energy of adsorption by up to 0.01 eV (0.6%), a wider cell (where the site was the same) by 0.04 eV (2.1%), and more held layers by 0.06 eV (3.0%), where the percentages are of those energies' mean size. The clean slab has no moment in rev-vdW-DF2, but r²SCAN+rVV10 has a magnetic state that is 3 meV an atom lower, which isn't used.", "method": "Plane-wave PAW DFT in our DFT code. rev-vdW-DF2 made the structures and vibrations, from starts that learned potentials proposed, and r²SCAN+rVV10, optB88-vdW and RPBE are single points on those structures. optB88-vdW is close kin to rev-vdW-DF2, so their agreement shows little. RPBE has no dispersion, so it binds large fragments too weakly, to the slab and to each other. A star marks what is adsorbed. Energies are electronic, with no zero-point energy unless they say so. PET-MAD ran with D3 dispersion. The slab is Rh64, with its lowest 32 atoms held, in a cell of 1.01 nm² by 22.5 Å, with a dipole correction. Its k-mesh is 2×2 shifted for structures and 3×3 shifted for energies, which are extrapolated from a Gaussian smearing of 0.2 eV. Each energy had a search for lower electronic states. rev-vdW-DF2's also tested for a magnet, and the other methods have spin only where it found one. In a bond or a structure the slab's atoms are marked (s) and the layer's (l), and z is from the slab's highest atom under the layer alone. Atoms count as bonded within 1.22 times the sum of their covalent radii plus 0.1 Å, and hollows of different stacking aren't told apart. Wavenumbers are with the slab held still, so by the reduced mass the stretch of a bond to one of its atoms is too low, by up to about half where that atom is much the lighter. The layer is held still too, so the stretch of a heavy atom's bond to one of its light atoms can be several times too low. The layer's copies are spectators, and whatever the equation names is added to them. Every structure has that same count, which stay whole on the slab but are arranged anew, and its energy is taken against the layer alone, as its own search arranged it, which needn't be the lowest way. What is added can squeeze the spectators into the rest of a small cell, which can cost more than on a wide face at this coverage. Only a metal atom that is added, bare or in a complex, may bond to spectators, and not if one of its ligands is their like. Any other bond to one counts as another species, and so as another step. Whether such a layer would form, or last at a process's temperature, isn't tested here. Each reactant and product is at its lowest found, in a cell of its own with the whole layer. But H2* was sought by landing the free molecule, so a lower form may lie behind a barrier. A path may pass through such a form, and the values still count from the given one.", "the_layer_alone_in_rev-vdW-DF2": {"copies_by_their_bonds": {"Cl to 3 Rh": 4}}, "search": "The learned potential PET-MAD began 36 scans and 80 guesses with the bonds half made, and refined the lowest. DFT tried 2 of its lowest paths, and a lower one may exist. Moves between sites, of the spectators too, are taken to be faster than the step.", "known_errors": ["Against 15 barriers of small molecules on Ru, Rh, Ir and NiAl, derived from measurements (three are those of functionals that match molecular beams, one of them RPBE), the mean absolute error was 0.41 eV (46% of the mean size) in rev-vdW-DF2, 0.50 (55%) in r²SCAN+rVV10, 0.35 (39%) in optB88-vdW and 0.16 (18%) in RPBE. On average rev-vdW-DF2 put the 7 from the gas 0.56 eV (77%) too low, the 5 splittings on the surface 0.29 eV (31%) too low and the 3 recombinations 0.28 eV (22%) too high. In rev-vdW-DF2, 29 differences between them of over 0.2 eV (0.87 on average) were 58% off, and 86% had the right sign. So rev-vdW-DF2 missed our pass mark (0.2 eV and 25%, with differences under 50% off and 85% right in sign). RPBE met it. Trends between faces are barely tested. No measured case had a halogen, a precursor or a large ligand, or was on Mo or a silicide.", "That check is of clean faces. Among spectators only two values were checked, water's binding among O on Ru and CO's barrier to burning among O on Rh (with 0.44 of a layer, against the measured 0.5), and the mean absolute error was 0.18 eV (20% of the mean size) in rev-vdW-DF2, 0.33 (37%) in r²SCAN+rVV10, 0.18 (21%) in optB88-vdW and 0.27 (30%) in RPBE. These are too few for a pass.", "A lower arrangement may exist. A fragment that is no step's reactant has seldom had such a start.", "Of 161 random states and tops on covered faces, a search twice as long from another seed found one lower by over 0.1 eV for 29 (18%), by 1.12 eV at most, and only a higher one for 25. It found one for 1 of the 2 that had none.", "In 14 random cases with no spin in the narrower cells, VASP's r²SCAN+rVV10 gave the saddles' heights over their two ends within 0.008 eV of this program's on average (1.0% of their mean size), and 0.04 eV at worst."], "outcome": "The top is a saddle that was converged on DFT's forces, with a negative curvature along its mode. DFT relaxations from its two sides gave the structures before and after it. Those could stop at 0.05 eV/Å, so either may be a shelf and no true minimum. It's the highest point of a path of several stages, not all of which DFT followed. The reactants are still whole on both sides of this saddle, so it only changes how they're bound. ", "top_above_the_reactants_eV": {"covered": {"rev-vdW-DF2": 0.46, "r²SCAN+rVV10": 0.65, "optB88-vdW": 0.33, "RPBE": 0.2, "range": "0.45 eV, 110% of their mean size (0.32 eV without RPBE)"}}, "top_above_the_products_eV": {"covered": {"rev-vdW-DF2": -0.23, "r²SCAN+rVV10": -0.12, "optB88-vdW": -0.33, "RPBE": -0.32, "range": "0.21 eV, 84% of their mean size (0.21 eV without RPBE)"}}, "reaction_energy_eV": {"covered": {"rev-vdW-DF2": 0.69, "r²SCAN+rVV10": 0.77, "optB88-vdW": 0.66, "RPBE": 0.52, "range": "0.25 eV, 38% of their mean size (0.11 eV without RPBE)", "signs": "agree"}, "clean": {"rev-vdW-DF2": 0.95, "r²SCAN+rVV10": 1.11, "optB88-vdW": 0.9, "RPBE": 0.76}}, "rates": {"about": "By transition-state theory, at kT/h over the highest in free energy of the top and the two sides, with no tunnelling, diffusion or count of equivalent paths. Where two fragments meet, a constant is per site, and is to be multiplied by both coverages. The adsorbate's atoms vibrate harmonically on a rigid slab, with imaginary modes and those under 50 cm⁻¹ raised to that, which understates the entropy of what is loosely bound. They leave out the layer's own vibrations and the entropy of its arrangements.", "°C": [200, 300, 400], "forward": {"rev-vdW-DF2_zero_point_change_to_the_top_eV": -0.08, "rev-vdW-DF2_prefactor_over_the_top_at_300_°C_per_s": "1.7e+15", "log10_rate_constant_per_s": {"rev-vdW-DF2": [6.3, 7.7, 8.6], "r²SCAN+rVV10": [5.4, 6.9, 8.0], "optB88-vdW": [6.6, 7.9, 8.8], "RPBE": [8.1, 9.1, 9.9], "range": [2.7, 2.2, 1.9], "range_without_RPBE": [1.2, 1.0, 0.8]}}, "backward": "In every method its free energy only falls, so it's at the theory's ceiling of kT/h, about 1e13 per s."}, "in_rev-vdW-DF2": {"apart": {"H2*": "H to 1 Rh (×2)", "Cl*": "Cl to 3 Rh", "HCl*": "Cl to 1 Rh", "H*": "H to 3 Rh"}, "along_the_path": {"before": {"eV_against_the_top_on_the_structures_mesh": -0.16, "parting_H1–H2_Å": 0.75, "forming_H1–Cl3_Å": 4.18, "bonded": "Cl to 2 Rh"}, "top": {"eV_against_the_top_on_the_structures_mesh": 0.0, "parting_H1–H2_Å": 0.75, "forming_H1–Cl3_Å": 3.96, "bonded": "Cl to 2 Rh"}, "after": {"eV_against_the_top_on_the_structures_mesh": -0.09, "parting_H1–H2_Å": 0.75, "forming_H1–Cl3_Å": 3.64, "bonded": "Cl to 2 Rh"}}, "at_the_top": {"bonds_to_the_slab_Å": {"Cl3–Rh(s)": [2.39, 2.4]}, "own_bonds_Å": {"H1–H2": 0.75}, "bader_charge_e": -0.38, "bader_charges_e": {"H1": -0.0, "H2": -0.01, "Cl3": -0.38}, "work_function_eV": {"the_layer_alone": 5.21, "with_it": 5.4}, "wavenumbers_cm-1": "148i 129i 83i 94 103 142 154 242 4279", "to_the_nearest_spectators_Å": ["H2–Cl(l) 3.46", "Cl3–Cl(l) 3.46", "Cl3–Cl(l) 3.55"], "structure_Å": "H1 0.00 0.00 3.42; H2 -0.54 -0.52 3.38; Cl3 2.61 2.62 1.99; Rh(s) 3.32 3.75 0.01; Rh(s) 2.00 1.40 0.01; Cl(l) -3.41 -1.71 1.84; Cl(l) -0.83 2.97 1.84; Cl(l) 6.14 2.23 1.89"}}, "notes": ["The clean face's top is no saddle.", "The two faces' tops are bound in unlike ways, so their difference includes a change of path.", "Where a top lies below the reactants or the products, the barrier is only the rise to the higher of those."], "doubts": ["Some of these results are doubtful; see the notes after them."], "notes_on_the_results": {"doubts": ["On PET-MAD 30 of 40 starts of H2* on the clean face broke up, so it may split as it lands. Its state is only the lowest that stayed whole.", "In rev-vdW-DF2 1 of 5 starts of HCl* didn't stay as they were. The lowest of those became Cl* + H*, 0.71 eV below the given state, which may be short-lived.", "The top has a second imaginary mode, of 129i cm⁻¹, so a lower structure may lie near."]}, "run_times": ["a search for a fragment's layers with the learned potential PET-MAD (80 atoms): 1,320 s on 16 vCPUs (AMD EPYC).", "anneals by molecular dynamics, and relaxations with a learned potential, and not DFT (68 atoms): 90 s on one shared H100.", "relaxations with a learned potential, and not DFT (68 atoms): 1 s on one shared H100.", "rev-vdW-DF2 relaxation of a slab in our DFT code, 4 runs (68 atoms): 31 to 46 s each on 16 vCPUs (AMD EPYC).", "rev-vdW-DF2 single point on a slab in our DFT code, with a search for lower electronic states, 3 runs (68 to 71 atoms): 21 to 351 s each on 16 vCPUs (AMD EPYC).", "a search for a fragment's poses with the learned potential PET-MAD (66 atoms): 152 s on 16 vCPUs (AMD EPYC).", "a search for a step's saddles with the learned potential PET-MAD, 4 runs (67 to 71 atoms): 1,018 to 3,802 s each on 16 vCPUs (AMD EPYC).", "a search for a fragment's poses among spectators with the learned potential PET-MAD (70 atoms): 199 s on 16 vCPUs (AMD EPYC).", "rev-vdW-DF2 search for a saddle and its ends in our DFT code, with the learned potential PET-MAD choosing the steps, 2 runs (71 atoms): 468 to 501 s each on 16 vCPUs (AMD EPYC).", "r²SCAN+rVV10 single point on a slab in our DFT code, with a search for lower electronic states, 2 runs (68 to 71 atoms): 103 to 177 s each on 16 vCPUs (AMD EPYC).", "optB88-vdW single point on a slab in our DFT code, with a search for lower electronic states, 2 runs (68 to 71 atoms): 36 to 67 s each on 16 vCPUs (AMD EPYC).", "RPBE single point on a slab in our DFT code, with a search for lower electronic states, 2 runs (68 to 71 atoms): 30 to 46 s each on 16 vCPUs (AMD EPYC).", "rev-vdW-DF2 force constants of an adsorbate by finite differences in our DFT code (71 atoms): 304 s on 16 vCPUs (AMD EPYC)."]}